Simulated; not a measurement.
{"formula": "LaYPdCu", "space_group": "F-43m", "property": "orbital make-up of the electronic states", "method": {"name": "r²SCAN, with Löwdin's projections of the states", "program": "our DFT code", "known_error": "In our tests on 61 crystals, our DFT code and VASP agreed within 0.05 eV on a centre and 1 point on a share nine times in ten, but another choice of orbitals often changes a share by 10 to 60% of itself, and typically moves a centre by 0.1 eV, or by 0.3 for an early metal's d and 0.7 for a metal's p."}, "notes": ["Our DFT code projects the states on free atoms' orbitals, made orthogonal by Löwdin's method, and our own script averages over energy, so counts and shares are approximate.", "A shell's centre is the mean energy of the middle 80% of its filled states, over all its element's atoms, and its marks are the means around their 10% and 90% points. Its count includes its share of the bonds, so a formally empty shell has one too.", "Energies are from the Fermi level, and states are counted down to −12 eV, or −17 for La 5d and Y 4d. A shell may have gaps between its marks, so its centre is a mean and needn't be a level. Weight in a distant band can pull a mark far out, and the centre too.", "Densities of states are of both spins, and are converged to about 5%, except beside narrow peaks and in dips. Those at the Fermi level are averaged over about 0.1 eV, so beside a steep edge they take in its tail.", "The rest of the states lies in shells that aren't named, such as most elements' outer s, or in no orbital, as between the atoms. Most metals' empty p shells aren't projected on, so their neighbours' counts and shares take in part of that weight.", "The d shells of La and Y are wide enough to take in part of the neighbours' states, so their weight in the filled states and at the Fermi level can be too high.", "The f shell of La is empty in the free atom, so its count is mixed in from other states, and its weight in the filled states and at the Fermi level depends much on the projection."], "structure": {"cell": {"a": 7.159}, "sites": [["La", "4a", 0, 0, 0], ["Y", "4b", 0.5, 0.5, 0.5], ["Pd", "4c", 0.25, 0.25, 0.25], ["Cu", "4d", 0.75, 0.75, 0.75]], "relaxed_in": "r²SCAN", "starting_structure": "a calculated one from the Alexandria database"}, "values": {"filled_shells": {"La 5d": {"electrons_per_atom": 2.5, "centre_eV": -2.13, "lower_mark_eV": -4.1, "upper_mark_eV": -0.3}, "La 4f": {"electrons_per_atom": 0.2, "centre_eV": -2.02, "lower_mark_eV": -3.6, "upper_mark_eV": -0.2}, "Y 4d": {"electrons_per_atom": 1.9, "centre_eV": -2.14, "lower_mark_eV": -4.0, "upper_mark_eV": -0.3}, "Pd 4d": {"electrons_per_atom": 9.2, "centre_eV": -3.36, "lower_mark_eV": -3.9, "upper_mark_eV": -2.5}, "Cu 3d": {"electrons_per_atom": 9.7, "centre_eV": -3.07, "lower_mark_eV": -3.6, "upper_mark_eV": -2.6}}, "states_at_the_fermi_level_per_eV_per_atom": 0.75, "mean_states_per_eV_per_atom_in_ranges_from_the_fermi_level": {"−1.5 to 0 eV": 0.49, "−0.3 to 0 eV": 0.63, "0 to 0.3 eV": 0.69, "0 to 1.5 eV": 0.92}, "shares_at_the_fermi_level_percent": {"Y 4d": 31, "La 5d": 28, "Pd 4d": 7, "La 4f": 4, "Cu 3d": 4, "the rest": 26}, "states_at_the_fermi_level_per_eV_per_atom_of_its_element": {"La 5d": 0.83, "La 4f": 0.12, "Y 4d": 0.94, "Pd 4d": 0.21, "Cu 3d": 0.11}}, "ground_state": {"method": "r²SCAN", "program": "our DFT code", "energy_above_hull_meV_per_atom": 82, "magnetic_order": "none"}, "notes_on_the_results": {"notes": ["Within 1.5 eV of the Fermi level the density of states, per eV and atom and averaged over about 0.1 eV, is highest (1.66) at +1.00 eV. It stays above half of that from +0.48 to +1.13 eV. Within 1.5 eV of the Fermi level it is lowest (0.17) at the lower end of that range."]}, "run_times": {"this_property": ["Our DFT code, r²SCAN single point with density of states (4 atoms, 9×9×9 k-mesh, 16×16×16 k-mesh for the density of states): 45 s on 4 vCPUs (Intel Xeon)."]}}